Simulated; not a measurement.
{"material": "Al₀.₈₁₂₅Ga₀.₁₈₇₅As/ZnSe on GaAs(110)", "family": "junctions between semiconductors of different families", "design": {"substrate": "GaAs", "face": "110", "first": "Al0.8125Ga0.1875As", "second": "ZnSe"}, "junction": "Al₀.₈₁₂₅Ga₀.₁₈₇₅As/ZnSe on GaAs(110)", "substrate": "GaAs", "face": "110", "method": "VASP. Each layer is strained to the substrate's lattice and relaxed in r²SCAN+rVV10. Its band edges are HSE06's, plus the shift that spin–orbit coupling gives the valence edge in r²SCAN. A superlattice of the two, relaxed in r²SCAN, lines them up. An alloy's conduction edge is the centre of its lowest unfolded valley. Its valence edge comes from the centre of its cell's three top levels, split again by the standard three-band formula, with its parents' calculated splitting under this strain and the cell's own strength of spin–orbit coupling.", "check_against_measurements": {"summary": "Against 14 measured junctions between families, the barrier for holes missed by 0.38 eV on average and by up to 0.75. Ten have germanium or its tin alloy as one side, six of them from one laboratory, and all ten steps came out too large in size. Only two join a III–V to a II–VI, and both came out about 0.2 eV too small. The other two, with silicon and copper chloride, came out 0.6 eV too small, and silicon-rich layers were left out of these rules after that was seen. Ten were measured on (001), where the offset depends on the interface's make-up, and all were calculated on (110). Barriers for electrons missed by 0.34 on average, their changes were no better than predicting none, and the gaps weren't scored.", "properties": {"barrier for holes": {"bar": "missed, with values 0.38 eV off on average against a bar of 0.34, though its error in a change is 0.17 where predicting no change has 0.49", "least_change_taken_as_resolved": "0.65 eV"}}, "failed": {"barrier for electrons": "an error in a change of 0.34 eV, against a bar of 0.17 and 0.33 for predicting no change"}}, "limits": "The atoms are at rest and the interfaces abrupt. Each layer is taken as coherent and uniform, whether or not it could be grown so. This method's gaps are mostly too small, by up to about 0.3 eV in cubic III–V compounds, 0.5 in cubic II–VI ones and 0.9 in ZnO, so it can close a narrow gap that is really open. Real interfaces between families mix and dope each other, which is left out. Against the centre of the top levels in cells of 256 atoms, in r²SCAN without spin–orbit coupling, an alloy's valence edge was mostly within 0.04 eV, but up to 0.12 too low in alloys of very unlike anions, whose highest, partly localised level lay up to 0.18 above it. The small cell also mixes the valleys, so the conduction edge can lie 0.3 eV above the cell's lowest level, and is then uncertain by about 0.1.", "definition": "A barrier is the step in energy that a carrier meets in passing from the first layer into the second, as the mean of the superlattice's two interfaces. For electrons it is the second layer's conduction edge less the first's, and for holes the first layer's valence edge less the second's.", "barriers_eV": {"HSE06": {"electrons": -0.258, "holes": 0.642}, "HSE06 with spin–orbit coupling": {"electrons": -0.258, "holes": 0.615}}, "alignment_as_calculated": "of type II, with electrons in the second layer and holes in the first, whose edges lie 1.70 eV apart, though its smaller barrier is near enough to zero for the method's error to change the type", "first_layer": {"material": "Al0.8125Ga0.1875As", "cell": "one special quasirandom structure of 32 atoms", "unstrained_a_by_Vegards_law_A": 5.663, "mean_strain_in_plane_percent": -0.21, "strain_along_growth_axis_percent": 0.15, "mean_tensile_stress_in_plane_GPa": -0.4, "mean_bond_lengths_A": {"Al–As": 2.449, "Ga–As": 2.452}, "band_gap_eV": {"HSE06": 2.056, "HSE06 with spin–orbit coupling": 1.961}, "HSE06_valleys_above_conduction_edge_eV": {"X": [0.02, 0.01, 0.0], "Δ": [0.13, 0.13, 0.12], "Γ": [0.53], "L": [0.62, 0.62, 0.58, 0.58]}, "splitting_of_top_two_valence_bands_from_its_parents_under_this_strain_eV": 0.018, "small_cells_own_highest_level_above_the_valence_edge_eV": -0.001, "structure_before_relaxing": {"cell_A": [[7.992, 0.0, 0.0], [0.0, 11.302, 0.0], [0.0, 0.0, 8.019]], "symbols": ["Al", "As", "Al", "As", "Al", "As", "Al", "As", "Al", "As", "Al", "As", "Al", "As", "Al", "As", "Al", "As", "Al", "As", "Ga", "As", "Ga", "As", "Al", "As", "Al", "As", "Ga", "As", "Al", "As"], "positions_A": [[0.0, 0.0, 1.002], [0.0, 1.413, 3.007], [1.998, 2.826, 3.007], [1.998, 4.238, 1.002], [0.0, 0.0, 5.012], [0.0, 1.413, 7.017], [1.998, 2.826, 7.017], [1.998, 4.238, 5.012], [0.0, 5.651, 1.002], [0.0, 7.064, 3.007], [1.998, 8.476, 3.007], [1.998, 9.889, 1.002], [0.0, 5.651, 5.012], [0.0, 7.064, 7.017], [1.998, 8.476, 7.017], [1.998, 9.889, 5.012], [3.996, 0.0, 1.002], [3.996, 1.413, 3.007], [5.994, 2.826, 3.007], [5.994, 4.238, 1.002], [3.996, 0.0, 5.012], [3.996, 1.413, 7.017], [5.994, 2.826, 7.017], [5.994, 4.238, 5.012], [3.996, 5.651, 1.002], [3.996, 7.064, 3.007], [5.994, 8.476, 3.007], [5.994, 9.889, 1.002], [3.996, 5.651, 5.012], [3.996, 7.064, 7.017], [5.994, 8.476, 7.017], [5.994, 9.889, 5.012]]}, "structure_after_relaxing": {"cell_A": [[7.992, 0.0, 0.0], [0.0, 11.302, 0.0], [0.0, 0.0, 8.021]], "symbols": ["Al", "As", "Al", "As", "Al", "As", "Al", "As", "Al", "As", "Al", "As", "Al", "As", "Al", "As", "Al", "As", "Al", "As", "Ga", "As", "Ga", "As", "Al", "As", "Al", "As", "Ga", "As", "Al", "As"], "positions_A": [[-0.001, 0.002, 1.003], [0.0, 1.413, 3.008], [1.999, 2.827, 3.008], [1.999, 4.236, 1.003], [-0.002, 0.005, 5.012], [0.002, 1.412, 7.017], [1.998, 2.83, 7.017], [1.995, 4.237, 5.012], [0.001, 5.651, 1.001], [-0.001, 7.063, 3.008], [1.999, 8.478, 3.009], [1.999, 9.888, 1.002], [0.001, 5.655, 5.015], [0.0, 7.065, 7.018], [1.999, 8.478, 7.017], [1.995, 9.888, 5.014], [3.998, -0.001, 1.004], [3.995, 1.412, 3.005], [5.993, 2.823, 3.008], [5.993, 4.237, 1.005], [3.997, 0.002, 5.013], [3.993, 1.411, 7.02], [5.992, 2.826, 7.016], [5.997, 4.237, 5.01], [3.995, 5.649, 1.001], [3.997, 7.062, 3.005], [5.993, 8.478, 3.009], [5.994, 9.886, 1.003], [3.996, 5.651, 5.014], [3.996, 7.064, 7.02], [5.993, 8.478, 7.017], [5.996, 9.887, 5.013]]}}, "second_layer": {"material": "ZnSe", "cell": "four atoms", "unstrained_a_by_Vegards_law_A": 5.647, "mean_strain_in_plane_percent": 0.07, "strain_along_growth_axis_percent": -0.04, "mean_tensile_stress_in_plane_GPa": 0.1, "mean_bond_lengths_A": {"Zn–Se": 2.446}, "band_gap_eV": {"HSE06": 2.44, "HSE06 with spin–orbit coupling": 2.318}, "HSE06_valleys_above_conduction_edge_eV": {"Γ": [-0.0], "L": [1.22, 1.22, 1.23, 1.23], "X": [1.39, 1.39, 1.39], "Δ": [1.51, 1.51, 1.51]}, "r2SCAN_splitting_of_top_two_valence_bands_eV": 0.003, "structure_before_relaxing": {"cell_A": [[3.996, 0.0, 0.0], [0.0, 5.651, 0.0], [0.0, 0.0, 3.991]], "symbols": ["Zn", "Se", "Zn", "Se"], "positions_A": [[0.0, 0.0, 0.998], [0.0, 1.413, 2.994], [1.998, 2.826, 2.994], [1.998, 4.238, 0.998]]}, "structure_after_relaxing": {"cell_A": [[3.996, 0.0, 0.0], [0.0, 5.651, 0.0], [0.0, 0.0, 3.991]], "symbols": ["Zn", "Se", "Zn", "Se"], "positions_A": [[0.0, 0.0, 0.998], [0.0, 1.413, 2.994], [1.998, 2.826, 2.994], [1.998, 4.238, 0.998]]}}, "superlattice_before_relaxing": {"cell_A": [[7.992, 0.0, 0.0], [0.0, 11.302, 0.0], [0.0, 0.0, 32.007]], "symbols": ["Al", "As", "Al", "As", "Al", "As", "Al", "As", "Al", "As", "Al", "As", "Al", "As", "Al", "As", "Al", "As", "Al", "As", "Ga", "As", "Ga", "As", "Al", "As", "Al", "As", "Ga", "As", "Al", "As", "Al", "As", "Al", "As", "Al", "As", "Al", "As", "Al", "As", "Al", "As", "Al", "As", "Al", "As", "Al", "As", "Al", "As", "Ga", "As", "Ga", "As", "Al", "As", "Al", "As", "Ga", "As", "Al", "As", "Zn", "Se", "Zn", "Se", "Zn", "Se", "Zn", "Se", "Zn", "Se", "Zn", "Se", "Zn", "Se", "Zn", "Se", "Zn", "Se", "Zn", "Se", "Zn", "Se", "Zn", "Se", "Zn", "Se", "Zn", "Se", "Zn", "Se", "Zn", "Se", "Zn", "Se", "Zn", "Se", "Zn", "Se", "Zn", "Se", "Zn", "Se", "Zn", "Se", "Zn", "Se", "Zn", "Se", "Zn", "Se", "Zn", "Se", "Zn", "Se", "Zn", "Se", "Zn", "Se", "Zn", "Se", "Zn", "Se", "Zn", "Se"], "positions_A": [[7.99, 0.002, 1.003], [0.0, 1.413, 3.008], [1.999, 2.827, 3.008], [1.999, 4.236, 1.003], [7.99, 0.005, 5.012], [0.002, 1.412, 7.017], [1.998, 2.83, 7.017], [1.995, 4.237, 5.012], [0.001, 5.651, 1.001], [7.991, 7.063, 3.008], [1.999, 8.478, 3.009], [1.999, 9.888, 1.002], [0.001, 5.655, 5.015], [0.0, 7.065, 7.018], [1.999, 8.478, 7.017], [1.995, 9.888, 5.014], [3.998, 11.301, 1.004], [3.995, 1.412, 3.005], [5.993, 2.823, 3.008], [5.993, 4.237, 1.005], [3.997, 0.002, 5.013], [3.993, 1.411, 7.02], [5.992, 2.826, 7.016], [5.997, 4.237, 5.01], [3.995, 5.649, 1.001], [3.997, 7.062, 3.005], [5.993, 8.478, 3.009], [5.994, 9.886, 1.003], [3.996, 5.651, 5.014], [3.996, 7.064, 7.02], [5.993, 8.478, 7.017], [5.996, 9.887, 5.013], [7.99, 0.002, 9.024], [0.0, 1.413, 11.029], [1.999, 2.827, 11.029], [1.999, 4.236, 9.023], [7.99, 0.005, 13.033], [0.002, 1.412, 15.038], [1.998, 2.83, 15.037], [1.995, 4.237, 13.033], [0.001, 5.651, 9.022], [7.991, 7.063, 11.029], [1.999, 8.478, 11.029], [1.999, 9.888, 9.022], [0.001, 5.655, 13.035], [0.0, 7.065, 15.038], [1.999, 8.478, 15.038], [1.995, 9.888, 13.034], [3.998, 11.301, 9.024], [3.995, 1.412, 11.026], [5.993, 2.823, 11.029], [5.993, 4.237, 9.025], [3.997, 0.002, 13.033], [3.993, 1.411, 15.041], [5.992, 2.826, 15.037], [5.997, 4.237, 13.031], [3.995, 5.649, 9.022], [3.997, 7.062, 11.026], [5.993, 8.478, 11.029], [5.994, 9.886, 9.023], [3.996, 5.651, 13.035], [3.996, 7.064, 15.041], [5.993, 8.478, 15.038], [5.996, 9.887, 13.034], [0.0, 0.0, 17.039], [0.0, 1.413, 19.035], [1.998, 2.826, 19.035], [1.998, 4.238, 17.039], [0.0, 0.0, 21.03], [0.0, 1.413, 23.026], [1.998, 2.826, 23.026], [1.998, 4.238, 21.03], [0.0, 0.0, 25.022], [0.0, 1.413, 27.017], [1.998, 2.826, 27.017], [1.998, 4.238, 25.022], [0.0, 0.0, 29.013], [0.0, 1.413, 31.009], [1.998, 2.826, 31.009], [1.998, 4.238, 29.013], [0.0, 5.651, 17.039], [0.0, 7.064, 19.035], [1.998, 8.476, 19.035], [1.998, 9.889, 17.039], [0.0, 5.651, 21.03], [0.0, 7.064, 23.026], [1.998, 8.476, 23.026], [1.998, 9.889, 21.03], [0.0, 5.651, 25.022], [0.0, 7.064, 27.017], [1.998, 8.476, 27.017], [1.998, 9.889, 25.022], [0.0, 5.651, 29.013], [0.0, 7.064, 31.009], [1.998, 8.476, 31.009], [1.998, 9.889, 29.013], [3.996, 0.0, 17.039], [3.996, 1.413, 19.035], [5.994, 2.826, 19.035], [5.994, 4.238, 17.039], [3.996, 0.0, 21.03], [3.996, 1.413, 23.026], [5.994, 2.826, 23.026], [5.994, 4.238, 21.03], [3.996, 0.0, 25.022], [3.996, 1.413, 27.017], [5.994, 2.826, 27.017], [5.994, 4.238, 25.022], [3.996, 0.0, 29.013], [3.996, 1.413, 31.009], [5.994, 2.826, 31.009], [5.994, 4.238, 29.013], [3.996, 5.651, 17.039], [3.996, 7.064, 19.035], [5.994, 8.476, 19.035], [5.994, 9.889, 17.039], [3.996, 5.651, 21.03], [3.996, 7.064, 23.026], [5.994, 8.476, 23.026], [5.994, 9.889, 21.03], [3.996, 5.651, 25.022], [3.996, 7.064, 27.017], [5.994, 8.476, 27.017], [5.994, 9.889, 25.022], [3.996, 5.651, 29.013], [3.996, 7.064, 31.009], [5.994, 8.476, 31.009], [5.994, 9.889, 29.013]]}, "superlattice_after_relaxing": {"cell_A": [[7.992, 0.0, 0.0], [0.0, 11.302, 0.0], [0.0, 0.0, 32.007]], "symbols": ["Al", "As", "Al", "As", "Al", "As", "Al", "As", "Al", "As", "Al", "As", "Al", "As", "Al", "As", "Al", "As", "Al", "As", "Ga", "As", "Ga", "As", "Al", "As", "Al", "As", "Ga", "As", "Al", "As", "Al", "As", "Al", "As", "Al", "As", "Al", "As", "Al", "As", "Al", "As", "Al", "As", "Al", "As", "Al", "As", "Al", "As", "Ga", "As", "Ga", "As", "Al", "As", "Al", "As", "Ga", "As", "Al", "As", "Zn", "Se", "Zn", "Se", "Zn", "Se", "Zn", "Se", "Zn", "Se", "Zn", "Se", "Zn", "Se", "Zn", "Se", "Zn", "Se", "Zn", "Se", "Zn", "Se", "Zn", "Se", "Zn", "Se", "Zn", "Se", "Zn", "Se", "Zn", "Se", "Zn", "Se", "Zn", "Se", "Zn", "Se", "Zn", "Se", "Zn", "Se", "Zn", "Se", "Zn", "Se", "Zn", "Se", "Zn", "Se", "Zn", "Se", "Zn", "Se", "Zn", "Se", "Zn", "Se", "Zn", "Se", "Zn", "Se", "Zn", "Se"], "positions_A": [[7.991, 0.017, 1.05], [-0.001, 1.491, 3.003], [1.998, 2.907, 3.017], [1.997, 4.287, 1.007], [7.989, 0.08, 5.01], [0.003, 1.485, 7.016], [1.998, 2.905, 7.026], [1.993, 4.309, 5.024], [-0.001, 5.668, 1.051], [7.99, 7.142, 3.005], [1.998, 8.558, 3.018], [1.997, 9.937, 1.007], [0.0, 5.731, 5.013], [-0.0, 7.138, 7.016], [1.998, 8.552, 7.026], [1.993, 9.961, 5.026], [3.994, 11.318, 1.051], [3.994, 1.49, 3.003], [5.991, 2.905, 3.017], [5.992, 4.287, 1.008], [3.996, 0.075, 5.014], [3.992, 1.486, 7.021], [5.992, 2.9, 7.026], [5.998, 4.309, 5.022], [3.995, 5.668, 1.051], [3.995, 7.142, 3.004], [5.991, 8.558, 3.017], [5.992, 9.938, 1.007], [3.996, 5.724, 5.015], [3.995, 7.138, 7.02], [5.993, 8.552, 7.026], [5.997, 9.959, 5.025], [7.991, 0.075, 9.019], [0.001, 1.485, 11.021], [1.998, 2.901, 11.036], [1.998, 4.31, 9.031], [7.993, 0.082, 13.025], [0.013, 1.457, 15.036], [1.999, 2.857, 14.995], [1.996, 4.318, 13.04], [0.001, 5.726, 9.018], [7.99, 7.136, 11.022], [1.999, 8.55, 11.035], [1.998, 9.961, 9.03], [0.003, 5.741, 13.034], [0.001, 7.117, 15.04], [2.0, 8.494, 14.996], [1.996, 9.963, 13.042], [3.997, 11.372, 9.021], [3.995, 1.487, 11.018], [5.993, 2.897, 11.03], [5.994, 4.313, 9.032], [3.995, 0.082, 13.026], [3.985, 1.455, 15.042], [5.993, 2.816, 14.953], [5.998, 4.321, 13.029], [3.995, 5.722, 9.019], [3.997, 7.137, 11.018], [5.993, 8.552, 11.037], [5.994, 9.96, 9.031], [3.996, 5.738, 13.032], [3.998, 7.114, 15.045], [5.994, 8.495, 14.994], [5.997, 9.966, 13.042], [-0.0, 0.013, 16.961], [-0.0, 1.33, 19.035], [1.999, 2.736, 19.026], [2.0, 4.195, 17.037], [0.001, -0.076, 21.03], [0.0, 1.337, 23.026], [1.998, 2.75, 23.015], [1.999, 4.161, 21.016], [-0.0, -0.076, 25.023], [-0.001, 1.334, 27.025], [1.997, 2.748, 27.012], [1.998, 4.161, 25.014], [-0.001, -0.09, 29.016], [-0.001, 1.362, 31.013], [1.997, 2.838, 31.091], [1.997, 4.152, 29.011], [-0.009, 5.659, 16.957], [0.001, 6.978, 19.035], [1.999, 8.386, 19.03], [2.001, 9.842, 17.037], [0.0, 5.574, 21.03], [0.001, 6.987, 23.026], [1.998, 8.401, 23.015], [1.999, 9.813, 21.017], [-0.0, 5.575, 25.023], [-0.001, 6.985, 27.026], [1.997, 8.399, 27.012], [1.998, 9.812, 25.015], [-0.001, 5.561, 29.016], [-0.001, 7.013, 31.013], [1.997, 8.489, 31.092], [1.997, 9.803, 29.011], [4.002, 0.011, 16.963], [3.999, 1.331, 19.035], [5.996, 2.744, 19.018], [5.995, 4.188, 17.031], [3.997, -0.076, 21.029], [3.996, 1.337, 23.026], [5.994, 2.751, 23.014], [5.995, 4.161, 21.016], [3.996, -0.076, 25.023], [3.995, 1.334, 27.026], [5.993, 2.748, 27.012], [5.994, 4.161, 25.015], [3.995, -0.09, 29.016], [3.994, 1.363, 31.013], [5.992, 2.838, 31.093], [5.993, 4.151, 29.012], [4.009, 5.657, 16.958], [3.997, 6.979, 19.035], [5.995, 8.385, 19.032], [5.996, 9.839, 17.038], [3.998, 5.574, 21.03], [3.996, 6.987, 23.027], [5.994, 8.401, 23.016], [5.995, 9.813, 21.018], [3.996, 5.575, 25.023], [3.995, 6.985, 27.026], [5.993, 8.399, 27.012], [5.994, 9.812, 25.015], [3.995, 5.561, 29.016], [3.995, 7.014, 31.013], [5.992, 8.489, 31.091], [5.993, 9.803, 29.011]]}, "run_times": ["r²SCAN+rVV10 relaxation of a strained layer in VASP, 2 runs (4 to 32 atoms): 47 to 404 s each on 16 vCPUs (AMD EPYC, Intel Xeon).", "r²SCAN and HSE06 levels of a strained layer in VASP, 2 runs (4 to 32 atoms): 163 to 762 s each on 16 vCPUs (AMD EPYC).", "r²SCAN levels of a strained layer, without and with spin–orbit coupling, in VASP, 2 runs (4 to 32 atoms): 51 to 415 s each on 16 vCPUs (AMD EPYC, Intel Xeon).", "r²SCAN relaxation of the superlattice in VASP (128 atoms): 1,186 s on 60 vCPUs (Intel Xeon)."]}